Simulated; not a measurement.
{"formula": "Pd3Au4Bi", "space_group": "Immm", "property": "orbital make-up of the electronic states", "method": {"name": "r²SCAN, with Löwdin's projections of the states", "program": "our DFT code", "known_error": "In our tests on 61 crystals, our DFT code and VASP agreed within 0.05 eV on a centre and 1 point on a share nine times in ten, but another choice of orbitals often changes a share by 10 to 60% of itself, and typically moves a centre by 0.1 eV, or by 0.3 for an early metal's d and 0.7 for a metal's p."}, "notes": ["Our DFT code projects the states on free atoms' orbitals, made orthogonal by Löwdin's method, and our own script averages over energy, so counts and shares are approximate.", "A shell's centre is the mean energy of the middle 80% of its filled states, over all its element's atoms, and its marks are the means around their 10% and 90% points. Its count includes its share of the bonds, so a formally empty shell has one too.", "Energies are from the Fermi level, and states are counted down to −12 eV, or −17 for Bi 6s and Bi 6p. A shell may have gaps between its marks, so its centre is a mean and needn't be a level. Weight in a distant band can pull a mark far out, and the centre too.", "Densities of states are of both spins, and are converged to about 5%, except beside narrow peaks and in dips. Those at the Fermi level are averaged over about 0.1 eV, so beside a steep edge they take in its tail.", "The rest of the states lies in shells that aren't named, such as most elements' outer s, or in no orbital, as between the atoms. Most metals' empty p shells aren't projected on, so their neighbours' counts and shares take in part of that weight.", "These states are calculated without spin–orbit coupling, which would split Au 5d and Bi 6p."], "structure": {"cell": {"a": 4.731, "b": 4.903, "c": 12.217}, "sites": [["Pd", "2a", 0, 0, 0], ["Pd", "4j", 0.5, 0, 0.3744], ["Au", "4i", 0, 0, 0.2421], ["Au", "4j", 0.5, 0, 0.1297], ["Bi", "2c", 0.5, 0.5, 0]], "relaxed_in": "r²SCAN", "starting_structure": "a calculated one from the Alexandria database"}, "values": {"filled_shells": {"Pd 4d": {"electrons_per_atom": 9.4, "centre_eV": -2.34, "lower_mark_eV": -4.6, "upper_mark_eV": -1.0}, "Au 5d": {"electrons_per_atom": 9.7, "centre_eV": -4.31, "lower_mark_eV": -5.9, "upper_mark_eV": -2.2}, "Bi 6s": {"electrons_per_atom": 1.8, "centre_eV": -11.09, "lower_mark_eV": -12.3, "upper_mark_eV": -2.3}, "Bi 6p": {"electrons_per_atom": 3.1, "centre_eV": -4.28, "lower_mark_eV": -6.8, "upper_mark_eV": -0.7}}, "states_at_the_fermi_level_per_eV_per_atom": 0.45, "mean_states_per_eV_per_atom_in_ranges_from_the_fermi_level": {"−1.5 to 0 eV": 0.92, "−0.3 to 0 eV": 0.43, "0 to 0.3 eV": 0.42, "0 to 1.5 eV": 0.31}, "shares_at_the_fermi_level_percent": {"Pd 4d": 37, "Bi 6p": 17, "Au 5d": 12, "Bi 6s": 3, "the rest": 31}, "states_at_the_fermi_level_per_eV_per_atom_of_its_element": {"Pd 4d": 0.45, "Au 5d": 0.11, "Bi 6s": 0.11, "Bi 6p": 0.61}}, "ground_state": {"method": "r²SCAN", "program": "our DFT code", "energy_above_hull_meV_per_atom": 87, "magnetic_order": "none"}, "notes_on_the_results": {"notes": ["Within 1.5 eV of the Fermi level the density of states, per eV and atom and averaged over about 0.1 eV, is highest (2.44) at −1.40 eV. Within 1.5 eV of the Fermi level it is lowest (0.24) at +0.90 eV."]}, "run_times": {"this_property": ["Our DFT code, r²SCAN single point with density of states (8 atoms, 8×8×8 k-mesh, 15×15×15 k-mesh for the density of states): 63 s on 16 vCPUs (Intel Xeon)."]}}